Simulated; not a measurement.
{"formula": "Li2RhSi2", "space_group": "R-3m", "property": "relaxed structure and formation energy", "method": {"name": "r²SCAN", "program": "dft", "known_error": "On alloys and other crystals with few anions or none in our tests, it missed measured formation enthalpies by 0.05 eV per atom and volumes by 1.5% on average. Its competing phases and elements may have used any of our builds. Put on one zero, their energies agreed within 0.13 meV per atom in nine of ten, but about one magnetic run in fifty ended in another state."}, "notes": ["A learned potential took the relaxation's first steps, and DFT finished it. No distortion of lower symmetry was looked for, except any that an order of spins or orbitals brings, so the crystal may be unstable against one.", "The hull is built from a list of measured and predicted phases of these elements, in the same method. Most of those were relaxed by a learned potential and then loosely by DFT, which in a few left the potential's cell as it was.", "In our tests the cohesive energies of 22 transition metals missed by 0.4 eV per atom on average, and a compound carries its elements' errors in proportion.", "The states at the Fermi level are averaged over about 0.1 eV.", "The formation energy is relative to bcc Li, fcc Rh and diamond Si.", "Our list of phases has no other structure of this formula, so none was compared."], "values": {"formation_energy_eV_per_atom": -0.548, "energy_above_hull_meV_per_atom": 18, "cohesive_energy_eV_per_atom": 4.13, "band_gap_eV": 0.0, "states_at_fermi_level_per_eV_per_atom": 0.23, "unenhanced_sommerfeld_coefficient_mJ_per_K2_per_mol_of_atoms": 0.54, "density_g_per_cm3": 4.63, "volume_Å3_per_atom": 12.4, "magnetic_order": "none", "dimensions_of_bonding": 3, "is_polar": false, "nearest_neighbours_Å": {"Li–Li": 2.48, "Rh–Si": 2.49}, "neighbours": {"Li": "3 Li at 2.48 Å, 7 Si (3 at 2.51, 1 at 2.64 and 3 at 2.91 Å) and 4 Rh (1 at 2.59 and 3 at 2.94 Å)", "Rh": "6 Si at 2.49 Å and 8 Li (2 at 2.59 and 6 at 2.94 Å)", "Si": "3 Rh at 2.49 Å, 7 Li (3 at 2.51, 1 at 2.64 and 3 at 2.91 Å) and 4 Si (1 at 2.64 and 3 at 2.91 Å)"}, "lowest_mixture_of_other_formulas": [{"formula": "Li2RhSi3", "space_group": "P6_3/mmc", "share_of_atoms": 0.533, "formation_energy_eV_per_atom": -0.493, "structure_is_from": "our own calculations"}, {"formula": "Li3Rh2Si2", "space_group": "I-43m", "share_of_atoms": 0.389, "formation_energy_eV_per_atom": -0.722, "structure_is_from": "our own calculations"}, {"formula": "Li5Si2", "space_group": "R-3m", "share_of_atoms": 0.078, "formation_energy_eV_per_atom": -0.284, "structure_is_by_analogy": true}], "energy_above_that_mixture_meV_per_atom": 18}, "structure": {"cell": {"a": 4.05, "c": 13.099}, "sites": [["Li", "6c", 0, 0, 0.1979], ["Rh", "3a", 0, 0, 0], ["Si", "6c", 0, 0, 0.3992]], "relaxed_in": "r²SCAN", "before_relaxation": {"source": "a guess, made by putting other elements into another crystal's structure, and relaxing or resizing it with learned potentials", "space_group": "R-3m", "cell": {"a": 4.059, "c": 13.049}, "sites": [["Li", "6c", 0, 0, 0.1982], ["Rh", "3a", 0, 0, 0], ["Si", "6c", 0, 0, 0.3976]]}}, "notes_on_the_results": {"notes": ["The relaxed crystal is itself among the listed phases, one built by analogy with a form of Li₂RhGa₂.", "No moments survive from a start with parallel spins."]}, "run_times": {"relaxation_and_ground_state": ["The learned potential PET-MAD, first guess at the structure, which DFT may not use (5 atoms): 10 s on 4 vCPUs (AMD EPYC).", "r²SCAN single point, 4 runs (5 atoms): from 2 s (675 k-points, light settings) to 11 s (675 k-points, spin-polarised, light settings) on 4 vCPUs, summing to 24 s.", "r²SCAN relaxation (5 atoms, 675 k-points, 6 steps): 10 s on 4 vCPUs (Intel Xeon).", "r²SCAN relaxation (5 atoms, 1,600 k-points, 6 steps): 3 s on 16 vCPUs (AMD EPYC).", "r²SCAN single point with band energies (5 atoms, 700 k-points, bands at 366 k-points): 6 s on 4 vCPUs (Intel Xeon).", "Together these used 4.1 vCPU-minutes."]}}